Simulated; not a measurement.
{"formula": "Li4Sn3O8", "space_group": "R-3m", "property": "Bader charges", "method": {"name": "r²SCAN, with Bader's analysis of the density", "program": "our DFT code", "known_error": "In our tests on over 100 crystals, our DFT code's and VASP's mean charges of an element differed by 0.01 e in the median, and by about 0.3 e at most, in perchlorates, where our DFT code's match a calculation with all the electrons."}, "notes": ["A Bader charge is not an oxidation state: in a salt it's usually smaller, and in an alloy it also counts how the atoms share the space.", "Our own script averages the atoms' charges, and gives any maximum of the density on a bond between two like atoms of a non-metal or metalloid to those atoms.", "The values leave out spin–orbit coupling.", "The remaining notes are on the crystal's structure and ground state.", "The gap in r²SCAN is typically 20 to 30% too narrow, by our tests."], "structure": {"cell": {"a": 6.171, "c": 15.474}, "sites": [["Li", "3a", 0, 0, 0], ["Li", "3b", 0, 0, 0.5], ["Li", "6c", 0, 0, 0.3602], ["Sn", "9d", 0.5, 0, 0.5], ["O", "6c", 0, 0, 0.2389], ["O", "18h", 0.1602, 0.8398, 0.0954]], "relaxed_in": "r²SCAN", "starting_structure": "a calculated one, made by putting other elements into a structure from the Materials Project or the Crystallography Open Database and relaxing it with the learned potential PET-OMat"}, "values": {"mean_charges_e": {"Li": 0.9, "Sn": 2.5, "O": -1.39}, "mean_basin_volumes_Å3": {"Li": 3.3, "Sn": 9.9, "O": 15.9}}, "ground_state": {"method": "r²SCAN", "program": "our DFT code", "energy_above_hull_meV_per_atom": 56, "magnetic_order": "none"}, "run_times": {"this_property": ["Our DFT code, r²SCAN single point with Bader charges (15 atoms, 6×6×6 k-mesh): 26 s on 4 vCPUs (Intel Xeon)."]}}